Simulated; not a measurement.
{"material": "monolayer PtS₂ on Y(0001)", "family": "contacts to monolayer semiconductors", "design": {"channel": "PtS2", "contact": "Y", "face": null}, "method": "r²SCAN+rVV10 with PAW at 420 eV and 0.1 eV of Gaussian smearing relaxes one sheet on a slab at least 6.5 Å thick, from a structure that the learned potential PET-MAD has chosen and relaxed. A metal's values are the mean of two thicknesses. The free sheet's band edges are HSE06's, with spin–orbit shifts from r²SCAN in VASP.", "check_against_measurements": {"summary": "Against published spectra of 18 monolayers on clean conductors (such as those of Bruix et al.), hole barriers were 0.20 eV off (root mean square, and 0.64 at worst), and the change from one channel to another 0.13 eV off, while three monolayer transistors' electron barriers (Xing et al. and Liu et al.) were 0.16 to 0.63 eV under the calculated ones. The change from one contact to another is much less sure: in those spectra it was 0.23 eV off, no better than predicting no change (0.20), and in devices, mostly of thicker flakes that were calculated as one sheet, it was 0.34 eV off against 0.42, a gain that rests on one laboratory's series, with only 5 of 14 large calculated changes measured at half their size or more. One more measured contact gave no result, as its relaxation didn't settle. A later comparison, with one spectrum each of MoSSe, WSSe, PtTe₂, phosphorene, arsenene and PbI₂ (such as that of Sakano et al.), was worse: their hole barriers were 0.38 eV off (0.73 for phosphorene), and a change of channel 0.41 eV, against 0.73 for predicting none. Beyond those, only the dichalcogenides of Mo and W, PtSe₂, InSe and GaSe were compared. The other properties, the metallic compounds and most of the other contacts weren't.", "properties": {"electron barrier": {"bar": "missed, with an error of 0.23 eV in a change of contact in spectra, against 0.20 for predicting no change, though it met the bar in devices and, over all the spectra, for a change of channel", "least_change_taken_as_resolved": "0.45 eV"}, "hole barrier": {"bar": "missed, with an error of 0.23 eV in a change of contact in spectra, against 0.20 for predicting no change, though it met the bar in devices and, over all the spectra, for a change of channel", "least_change_taken_as_resolved": "0.45 eV"}}, "failed": {"a barrier's change between two contacts, against spectra": "an error in a change of 0.23 eV, against a bar of 0.40 and 0.20 for predicting no change, though it beat that against devices"}}, "no_result": "The atoms were still rearranging after 58 steps of relaxation.", "run_times": ["starting structure from the learned potential PET-MAD, 2 runs (87 to 99 atoms): 100 to 103 s each on 16 vCPUs (AMD EPYC).", "r²SCAN+rVV10 relaxation in our DFT code, 3 runs (87 atoms): 3,414 to 3,917 s each on 16 vCPUs (AMD EPYC).", "r²SCAN+rVV10 relaxation in our DFT code, 3 runs (99 atoms): 2,670 to 4,056 s each on 60 vCPUs (AMD EPYC, Intel Xeon)."]}